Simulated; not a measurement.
{"formula": "Tl2Np2O7", "space_group": "C2/m", "property": "altermagnetism and spin splitting", "method": {"name": "r²SCAN+U (U = 1 eV on Np)", "program": "dft", "known_error": "Its classing of a given order agreed with a second analysis for all 137 antiferromagnets in our tests, so it is as sure as the calculated order and structure."}, "notes": ["The values leave out spin–orbit coupling.", "The remaining notes are on the crystal's structure and ground state.", "The moments on neptunium are the spins alone, without the orbital moment, which opposes the spin and is usually as large or larger. The real moments on neptunium, and their order, may be quite different, or they may vanish.", "With spin–orbit coupling a gap in r²SCAN+U is usually too narrow, so it needn't be nearer the real one than the gap without.", "r²SCAN+U can choose the wrong magnetic order, or give one to a crystal that really has none."], "values": {"is_altermagnet": false, "largest_spin_moment_within_a_sphere_μB": 0.87}, "structure": {"cell": {"a": 14.175, "b": 4.359, "c": 6.78, "beta": 111.61}, "sites": [["Tl", "4i", 0.3891, 0, 0.5568], ["Np", "4i", 0.1492, 0, 0.9964], ["O", "2a", 0, 0, 0], ["O", "4i", 0.1006, 0, 0.7071], ["O", "4i", 0.2008, 0, 0.2903], ["O", "4i", 0.3097, 0, 0.0039]], "relaxed_in": "r²SCAN+U (U = 1 eV on Np)", "starting_structure": "a calculated one, made by putting other elements into a structure from the Materials Project or the Crystallography Open Database and relaxing it with the learned potential PET-OMat"}, "ground_state": {"method": "r²SCAN+U", "program": "dft", "energy_above_hull_meV_per_atom": 28, "magnetic_order": "antiferromagnetic"}, "notes_on_the_results": {"notes": ["In the calculated order, spins are opposed in all of the Np–Np pairs at 3.58 Å and in all at 4.25 Å. The real crystal's pattern can be another.", "It isn't an altermagnet, since an inversion takes one spin's atoms to the other's, which makes the two spins' bands the same at every k-point. None of the orders that were searched is one.", "The remaining notes are on the crystal's structure and ground state.", "The crystal lies 28 meV per atom above another structure of this formula, one built by analogy with a form of K₂Np₂O₇, in space group Imma."]}}